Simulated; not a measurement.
{"material": "amorphous SiO₂/largely crystalline HfO₂ with an oxide layer of 50% Mg and 50% Ti", "family": "dipole layers between amorphous silica and largely crystalline hafnia", "design": {"dopant": "Mg", "codopant": "Ti", "share": 50}, "added_cations_1e14_per_cm2": {"Mg": 3.63, "Ti": 3.63}, "method": "Learned potentials made this structure. NEP89 quenched the two films, and PET-MAD relaxed them, and then, with every mass set to 25 u, melted the middle of the stack at 5000 K, held it at 3200 K for 4.5 ps, cooled it to 1400 K in 9 ps and then to 100 K, and relaxed it. r²SCAN at 500 eV (PAW, Γ point, dipole correction) then relaxed it for up to 12 steps, towards 0.12 eV/Å. Atoms tagged 0 stayed where the potentials put them, and those tagged 2 moved as one body. The undoped stacks' and crystalline oxides' values were calculated beforehand in the DFT code, with the same PAW files. A threshold shift is the vacuum step of a blank, which is the same stack with a layer of HfO₂, less this stack's.", "check_against_measurements": "This method missed its check: for six elements, differences between mean shifts were 0.32 V off, where 0.25 was allowed and predicting no change gives 0.44. That supports a large change's direction, and not its size. The other quantities are unchecked. Measured with Ti alone, in other stacks: about +0.25 V for 1 nm of its oxide (Maeng et al., Applied Physics Letters 96, 082905, 2010).", "limits": "There is no silicon channel, gate metal or fixed charge, and the layer was put at the interface by hand. The potentials have no explicit long-range electrostatics. PET-MAD's energies favour large dipoles more than r²SCAN's do, so it probably exaggerates differences between layers. The slab's free faces can set its gap. The melt's height is fixed by an assumed volume for each oxide, which the added thickness mostly repeats.", "note": "This is one small glass. Its step scatters from glass to glass by 0.6 to 1.2 V, depending on the layer, so only the mean of many is a prediction. A state's shares are as the DFT code divides it among the atoms, and another division would give other shares.", "zero_of_the_shifts": "The blank only adds HfO₂ to HfO₂, which should shift nothing, yet its vacuum step lies 0.26 ± 0.05 V from that of the stack with no layer, for an unknown cause. So the zero of these shifts is unsure by about that much, and those from the blank were mostly more negative than the measured ones. This layer's mean shift is negative from the blank and positive from the stack with no layer, so the calculation doesn't show which way it moves a threshold.", "threshold_shift_of_all_cells_V": {"mean": -0.203, "standard_error": 0.084, "cells": 128, "mean_from_the_stack_with_no_layer": 0.062}, "r2SCAN": {"vacuum_step_hafnia_less_silica_eV": -3.044, "slab_gap_eV": 0.523, "highest_filled_state_shares": {"O": 0.94, "Si": 0.06, "Hf": 0.0, "Ti": 0.0, "Mg": 0.0}, "lowest_empty_state_shares": {"O": 0.2, "Si": 0.0, "Hf": 0.04, "Ti": 0.77, "Mg": 0.0}, "threshold_shift_V": 1.768, "largest_force_left_eV_per_angstrom": 0.102, "dopants": {"Mg": {"effective_coordination_number": 4.51, "oxygen_bond_angstrom": 2.066, "share_of_its_oxygens_on_Si": 0.31, "share_of_its_oxygens_on_Hf": 0.69}, "Ti": {"effective_coordination_number": 4.03, "oxygen_bond_angstrom": 1.84, "share_of_its_oxygens_on_Si": 0.33, "share_of_its_oxygens_on_Hf": 0.47}}, "Si_O_Si_bridges": 43, "oxygens_on_one_Si": 10, "O_O_bonds": 0}, "structure_from_the_learned_potentials": {"cell_angstrom": [10.5, 10.5, 28.0], "elements": "O O O O O O Si O Si Si Si O O O O O Si Si Si O O O O O O Si Si Si O O O Si O O O O Si O O O O Si O O O O Si Si O O Si Si O O Si O O O O O Si Si Si Si O O O Si O O O Si O O Hf O O Hf Hf Hf O O O Hf O O O O Hf O O O Hf O O Hf O O O O Hf O Hf O O Hf O O O O O O Hf Hf Hf O Hf Hf O O O Hf Hf O Hf O O O Hf O Hf O O O O O O O O Hf Hf O O Hf O O Ti O O O Ti O Mg O O Ti Mg O O O Mg Mg Ti O", "tags": "01000110010010111010110110011101111010000110111101110000110000011010101022221112112112212212212122211122122221112211111112221112121121212122221111111111111111111111", "positions_angstrom": [[2.609, 7.785, 8.112], [7.501, 4.738, 11.431], [5.663, 5.964, 8.329], [4.306, 8.141, 6.164], [8.296, 1.01, 6.001], [7.901, 8.72, 11.703], [9.156, 5.031, 11.344], [8.242, 5.737, 7.324], [5.286, 4.387, 8.263], [0.469, 4.63, 14.025], [10.488, 8.053, 6.278], [6.395, 3.799, 7.254], [1.839, 3.05, 9.733], [2.153, 3.563, 5.544], [5.497, 3.908, 9.783], [9.656, 9.207, 10.046], [3.513, 5.465, 13.147], [8.825, 5.439, 5.838], [1.322, 7.357, 8.994], [3.838, 4.085, 7.601], [2.258, 1.435, 7.47], [2.902, 6.774, 12.459], [0.274, 1.742, 5.834], [5.835, 2.714, 11.975], [4.758, 0.675, 13.02], [6.728, 1.001, 6.331], [0.624, 3.317, 6.078], [4.059, 9.856, 13.745], [7.752, 7.173, 9.518], [9.215, 1.119, 10.463], [6.477, 1.127, 7.959], [5.275, 0.546, 8.966], [4.328, 5.566, 14.545], [5.983, 0.409, 10.469], [4.694, 4.952, 12.096], [6.797, 8.0, 7.348], [0.786, 4.169, 9.176], [1.538, 8.068, 5.76], [9.853, 0.628, 8.028], [2.889, 5.972, 6.089], [6.051, 10.086, 5.907], [2.006, 8.086, 12.125], [1.293, 0.481, 9.797], [4.785, 4.361, 5.184], [3.924, 1.339, 9.43], [1.269, 5.74, 9.208], [2.32, 1.59, 9.021], [10.215, 0.237, 9.525], [9.567, 6.902, 5.54], [9.923, 4.215, 10.159], [5.894, 1.123, 11.926], [8.71, 7.918, 10.564], [9.976, 4.324, 5.508], [4.895, 9.647, 8.229], [7.15, 6.618, 8.141], [6.222, 2.207, 5.347], [2.042, 4.389, 17.186], [1.592, 7.999, 10.524], [7.487, 4.775, 5.075], [0.604, 3.731, 7.632], [3.409, 4.463, 6.067], [5.507, 8.925, 6.91], [6.265, 3.812, 5.633], [5.921, 4.172, 11.318], [2.928, 9.352, 12.691], [0.049, 7.833, 7.93], [0.254, 3.236, 14.84], [2.859, 7.511, 6.529], [9.488, 6.627, 11.186], [9.984, 9.557, 5.929], [7.271, 0.78, 12.688], [9.77, 0.587, 6.422], [8.935, 3.416, 20.911], [1.942, 8.667, 20.918], [7.185, 10.081, 21.396], [3.685, 1.021, 22.925], [0.191, 1.978, 18.878], [7.25, 0.396, 17.503], [1.921, 3.074, 18.761], [5.437, 2.168, 22.499], [5.542, 4.274, 17.174], [7.214, 1.959, 18.949], [3.69, 8.712, 22.876], [3.545, 0.468, 17.32], [8.942, 9.65, 17.376], [1.938, 5.945, 21.108], [7.188, 6.272, 22.92], [0.232, 7.198, 19.002], [7.187, 4.831, 21.395], [1.938, 3.417, 20.914], [8.924, 1.698, 17.064], [5.44, 3.414, 20.912], [3.686, 10.08, 21.4], [0.19, 4.527, 19.137], [8.937, 8.665, 20.914], [6.677, 8.666, 15.225], [0.188, 6.272, 22.923], [5.436, 0.694, 21.111], [7.187, 1.022, 22.921], [0.188, 9.751, 19.248], [0.307, 5.754, 17.478], [7.124, 9.752, 19.269], [8.936, 2.169, 22.496], [3.688, 3.463, 22.87], [7.184, 4.484, 19.22], [1.939, 7.416, 22.5], [1.937, 0.695, 21.11], [0.186, 1.023, 22.923], [3.689, 6.27, 22.921], [1.94, 1.728, 17.008], [3.6, 7.193, 19.289], [5.427, 1.418, 17.213], [0.187, 10.082, 21.399], [3.687, 4.831, 21.394], [8.991, 8.314, 18.841], [3.846, 9.751, 19.047], [7.189, 5.786, 17.56], [5.444, 8.29, 18.86], [7.034, 0.144, 15.436], [3.64, 1.974, 18.891], [8.857, 4.357, 17.116], [5.438, 7.417, 22.496], [1.937, 2.168, 22.498], [0.186, 8.713, 22.874], [5.454, 2.979, 18.782], [5.91, 9.146, 17.08], [9.058, 6.874, 17.221], [8.937, 0.692, 21.108], [1.919, 8.373, 18.846], [5.435, 8.666, 20.912], [0.164, 0.391, 17.42], [7.238, 7.207, 18.999], [5.438, 5.943, 21.106], [1.914, 9.698, 17.374], [7.185, 8.714, 22.871], [3.799, 0.01, 15.243], [7.187, 3.465, 22.872], [0.13, 5.774, 15.173], [0.184, 3.464, 22.87], [0.187, 4.832, 21.396], [8.938, 7.417, 22.499], [8.938, 5.944, 21.109], [8.645, 8.46, 14.583], [8.93, 3.097, 18.752], [0.269, 10.356, 15.464], [6.87, 3.23, 14.923], [3.587, 5.895, 17.948], [5.199, 6.66, 17.55], [4.155, 2.911, 15.163], [2.096, 4.593, 13.597], [5.379, 4.192, 15.299], [5.198, 8.719, 13.962], [2.18, 3.089, 15.535], [7.005, 6.521, 15.617], [0.734, 8.158, 13.136], [8.56, 10.48, 11.718], [8.915, 6.658, 15.192], [9.86, 4.715, 12.819], [3.702, 4.522, 19.23], [2.073, 6.876, 17.341], [8.821, 2.961, 15.53], [5.596, 1.44, 14.977], [10.211, 9.364, 14.118], [9.894, 0.101, 12.888]]}, "structure_after_r2SCAN": {"cell_angstrom": [10.5, 10.5, 28.0], "elements": "O O O O O O Si O Si Si Si O O O O O Si Si Si O O O O O O Si Si Si O O O Si O O O O Si O O O O Si O O O O Si Si O O Si Si O O Si O O O O O Si Si Si Si O O O Si O O O Si O O Hf O O Hf Hf Hf O O O Hf O O O O Hf O O O Hf O O Hf O O O O Hf O Hf O O Hf O O O O O O Hf Hf Hf O Hf Hf O O O Hf Hf O Hf O O O Hf O Hf O O O O O O O O Hf Hf O O Hf O O Ti O O O Ti O Mg O O Ti Mg O O O Mg Mg Ti O", "tags": "01000110010010111010110110011101111010000110111101110000110000011010101022221112112112212212212122211122122221112211111112221112121121212122221111111111111111111111", "positions_angstrom": [[2.609, 7.785, 8.112], [7.579, 4.531, 11.38], [5.663, 5.964, 8.329], [4.306, 8.141, 6.164], [8.296, 1.01, 6.001], [7.962, 8.619, 11.766], [9.203, 4.888, 11.266], [8.242, 5.737, 7.324], [5.286, 4.387, 8.263], [0.717, 4.122, 13.704], [10.488, 8.053, 6.278], [6.395, 3.799, 7.254], [1.905, 2.993, 9.73], [2.153, 3.563, 5.544], [5.577, 3.779, 9.712], [9.623, 9.184, 10.063], [3.611, 5.163, 12.987], [8.825, 5.439, 5.838], [1.322, 7.28, 8.926], [3.838, 4.085, 7.601], [2.374, 1.399, 7.472], [2.916, 6.481, 12.394], [0.274, 1.742, 5.834], [5.737, 2.586, 11.93], [4.871, 0.284, 12.778], [6.728, 1.001, 6.331], [0.624, 3.317, 6.078], [4.264, 9.393, 13.423], [7.734, 7.149, 9.536], [9.325, 1.095, 10.49], [6.477, 1.127, 7.959], [5.296, 0.531, 8.944], [4.361, 5.046, 14.426], [6.164, 0.326, 10.356], [4.868, 4.916, 11.959], [6.797, 8.0, 7.348], [0.866, 4.098, 9.155], [1.538, 8.068, 5.76], [9.853, 0.628, 8.028], [2.889, 5.972, 6.089], [6.051, 10.086, 5.907], [2.067, 7.8, 11.989], [1.346, 0.414, 9.782], [4.785, 4.361, 5.184], [3.986, 1.278, 9.555], [1.311, 5.676, 9.164], [2.402, 1.524, 8.998], [10.276, 0.21, 9.503], [9.567, 6.902, 5.54], [9.989, 4.114, 10.102], [5.937, 1.002, 11.792], [8.728, 7.842, 10.577], [9.976, 4.324, 5.508], [4.895, 9.647, 8.229], [7.15, 6.618, 8.141], [6.222, 2.207, 5.347], [2.307, 3.639, 16.734], [1.577, 7.868, 10.448], [7.487, 4.775, 5.075], [0.604, 3.731, 7.632], [3.409, 4.463, 6.067], [5.507, 8.925, 6.91], [6.265, 3.812, 5.633], [6.004, 4.016, 11.228], [3.009, 9.038, 12.484], [0.049, 7.833, 7.93], [0.512, 2.658, 14.372], [2.859, 7.511, 6.529], [9.47, 6.501, 11.166], [9.984, 9.557, 5.929], [7.303, 0.776, 12.626], [9.77, 0.587, 6.422], [9.254, 2.59, 20.456], [2.261, 7.841, 20.463], [7.504, 9.254, 20.941], [4.004, 0.195, 22.47], [0.494, 1.221, 18.486], [7.568, -0.35, 17.076], [2.227, 2.339, 18.312], [5.756, 1.342, 22.044], [5.716, 3.592, 16.771], [7.532, 1.19, 18.524], [4.01, 7.886, 22.421], [3.854, -0.252, 16.963], [9.266, 8.934, 16.965], [2.257, 5.119, 20.653], [7.507, 5.445, 22.465], [0.542, 6.44, 18.54], [7.506, 4.004, 20.94], [2.257, 2.591, 20.459], [9.231, 0.979, 16.627], [5.759, 2.588, 20.457], [4.005, 9.254, 20.945], [0.498, 3.752, 18.711], [9.256, 7.839, 20.459], [6.851, 7.961, 14.769], [0.508, 5.445, 22.468], [5.755, -0.133, 20.656], [7.506, 0.196, 22.466], [0.506, 8.954, 18.828], [0.607, 5.016, 17.047], [7.441, 8.962, 18.821], [9.255, 1.342, 22.041], [4.008, 2.636, 22.415], [7.485, 3.707, 18.742], [2.258, 6.59, 22.045], [2.257, -0.132, 20.655], [0.506, 0.196, 22.468], [4.008, 5.443, 22.466], [2.246, 1.012, 16.615], [3.94, 6.406, 18.831], [5.75, 0.729, 16.789], [0.506, 9.256, 20.944], [4.007, 4.004, 20.939], [9.288, 7.544, 18.375], [4.161, 8.973, 18.651], [7.505, 5.046, 17.078], [5.755, 7.516, 18.405], [7.328, -0.581, 15.022], [3.954, 1.227, 18.492], [9.193, 3.631, 16.677], [5.757, 6.591, 22.041], [2.256, 1.342, 22.043], [0.505, 7.887, 22.419], [5.769, 2.227, 18.325], [6.181, 8.437, 16.645], [9.32, 6.14, 16.781], [9.256, -0.134, 20.653], [2.254, 7.584, 18.389], [5.755, 7.839, 20.456], [0.486, -0.336, 17.071], [7.535, 6.426, 18.552], [5.757, 5.116, 20.651], [2.236, 8.969, 16.976], [7.504, 7.887, 22.416], [4.077, -0.593, 14.959], [7.506, 2.638, 22.417], [0.497, 5.198, 14.92], [0.503, 2.638, 22.414], [0.506, 4.006, 20.941], [9.257, 6.591, 22.044], [9.257, 5.118, 20.654], [8.82, 7.78, 14.313], [9.237, 2.345, 18.292], [0.588, 9.779, 15.126], [7.144, 2.666, 14.672], [3.927, 5.122, 17.452], [5.52, 5.961, 17.069], [4.427, 2.307, 14.741], [2.273, 4.133, 13.154], [5.599, 3.613, 14.891], [5.378, 8.214, 13.494], [2.436, 2.351, 15.097], [7.254, 5.756, 15.132], [0.759, 7.838, 12.934], [8.592, 10.414, 11.655], [9.195, 5.946, 14.669], [9.908, 4.521, 12.75], [3.984, 3.76, 18.78], [2.414, 6.12, 16.908], [9.112, 2.259, 15.076], [5.993, 0.867, 14.635], [10.198, 8.96, 13.87], [9.843, -0.053, 12.909]]}, "run_times": ["melt and quench of 2 cells with the learned potential PET-MAD, 64 runs (164 atoms): 3,174 to 5,339 s each on 4 vCPUs (AMD EPYC, Intel Xeon).", "r²SCAN relaxation, 128 runs (164 atoms): 105 to 850 s each on 16 vCPUs (AMD EPYC, Intel Xeon).", "HSE06 single point, 4 runs (164 atoms): 424 to 1,184 s each on 16 vCPUs (AMD EPYC, Intel Xeon)."]}